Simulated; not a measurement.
{"formula": "Ca2Mg3Al", "space_group": "R-3m", "property": "orbital make-up of the electronic states", "method": {"name": "r²SCAN, with Löwdin's projections of the states", "program": "our DFT code", "known_error": "In our tests on 61 crystals, our DFT code and VASP agreed within 0.05 eV on a centre and 1 point on a share nine times in ten, but another choice of orbitals often changes a share by 10 to 60% of itself, and typically moves a centre by 0.1 eV, or by 0.3 for an early metal's d and 0.7 for a metal's p."}, "notes": ["Our DFT code projects the states on free atoms' orbitals, made orthogonal by Löwdin's method, and our own script averages over energy, so counts and shares are approximate.", "A shell's centre is the mean energy of the middle 80% of its filled states, over all its element's atoms, and its marks are the means around their 10% and 90% points. Its count includes its share of the bonds, so a formally empty shell has one too.", "Energies are from the Fermi level, and states are counted down to −17 eV. A shell may have gaps between its marks, so its centre is a mean and needn't be a level. Weight in a distant band can pull a mark far out, and the centre too.", "Densities of states are of both spins, and are converged to about 5%, except beside narrow peaks and in dips. Those at the Fermi level are averaged over about 0.1 eV, so beside a steep edge they take in its tail.", "The empty d shell of Ca is projected on for the shares, and not for the counts.", "The d shell of Ca is wide enough to take in part of the neighbours' states, so its weight at the Fermi level can be too high."], "caution": "Some of these results are doubtful; see the notes after them.", "structure": {"cell": {"a": 6.045, "c": 14.893}, "sites": [["Ca", "6c", 0, 0, 0.3728], ["Mg", "9d", 0.5, 0, 0.5], ["Al", "3a", 0, 0, 0]], "relaxed_in": "r²SCAN", "starting_structure": "a calculated one from the Alexandria database"}, "values": {"filled_shells": {"Al 3p": {"electrons_per_atom": 3.5, "centre_eV": -1.93, "lower_mark_eV": -4.0, "upper_mark_eV": -0.4}}, "states_at_the_fermi_level_per_eV_per_atom": 0.61, "mean_states_per_eV_per_atom_in_ranges_from_the_fermi_level": {"−1.5 to 0 eV": 0.53, "−0.3 to 0 eV": 0.61, "0 to 0.3 eV": 0.53, "0 to 1.5 eV": 0.61}, "shares_at_the_fermi_level_percent": {"Ca 3d": 42, "Al 3p": 16, "the rest": 43}, "states_at_the_fermi_level_per_eV_per_atom_of_its_element": {"Ca 3d": 0.75, "Al 3p": 0.57}}, "ground_state": {"method": "r²SCAN", "program": "our DFT code", "energy_above_hull_meV_per_atom": 30, "magnetic_order": "none"}, "notes_on_the_results": {"notes": ["Within 1.5 eV of the Fermi level the density of states, per eV and atom and averaged over about 0.1 eV, is highest (0.74) at +1.25 eV. Within 1.5 eV of the Fermi level it is lowest (0.36) at the lower end of that range.", "The rest of the states lies in shells that aren't named, such as most elements' outer s, or in no orbital, as between the atoms. At the Fermi level it is so large that the named shells are a poor description. Most metals' empty p shells aren't projected on, so their neighbours' counts and shares take in part of that weight."]}, "run_times": {"this_property": ["Our DFT code, r²SCAN single point with density of states, 2 runs (6 atoms, 7×7×7 k-mesh, 13×13×13 k-mesh for the density of states): 8 to 11 s each on 16 vCPUs (AMD EPYC).", "Of these, the runs added for the analysis of the shells (methods run: r²SCAN) used 2.1 vCPU-minutes.", "Of these, the runs added for the analysis of the Fermi level (methods run: r²SCAN) used 2.9 vCPU-minutes.", "A calculation may also rest on runs that weren't added for it."]}}